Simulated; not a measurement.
{"property": "core-level binding energies and their shifts (XPS)", "surface": "Ru(0001), with a quarter layer of O in hcp hollows (2×2)", "species": "MoOCl4 (tetrachlorooxomolybdenum), adsorbed whole. Its Mo is bonded to 1 O of the surface; 1 of its Cl is bonded to 2 Ru of the surface; 1 of its Cl is bonded to 1 Ru of the surface; its O is bonded to 1 Ru of the surface.", "structure_from": "r²SCAN+rVV10 in our DFT code relaxed it, after a search with a learned potential. It's the lowest structure found in which the adsorbate stays whole, but the search also met a lower product of a reaction. In that functional it lies at -3.52 eV from the clean slab and the free adsorbate.", "series": ["Core levels after adsorption of compounds of Mo on Ru(0001), with a quarter layer of O in hcp hollows (2×2), changing the ligands", "Core levels after adsorption of MoOCl4 on metals with adsorbed O, changing the metal, with its usual cover of O", "Core levels after adsorption of MoOCl4 on the metals, nitrides and oxides that meet in selective deposition, changing the surface", "Core levels after adsorption of MoOCl4 on Ru(0001), changing how the surface is ended"], "slab": "The slab was cut from the bulk crystal, with 4 atomic layers. The lowest 2 are held at the bulk's places. Here its cell has 64 Ru, 5 O, Mo and 4 Cl in all, on 1.01 nm², which makes 0.99 of the added species per nm².", "definition": "A binding energy is the energy that takes one electron out of that atom's core shell, with the other electrons relaxed and the nuclei held, as in the main line of an X-ray photoelectron spectrum (XPS). It counts from the Fermi level. For a shift from a gas, the clean face's work function is added. A shift is this line less the other, so that a positive one is a higher binding energy. Its initial-state part is the change in the depth of the shell's Kohn–Sham level without a hole, and its final-state part is the rest, which is negative where the hole is better screened. Satellites, multiplets and vibrations are left out.", "method": "Plane-wave PAW DFT in VASP 6.6.1, in r²SCAN, RPBE and PBEsol, all on that one structure, with a cutoff of 450 eV, real-space projectors, Gaussian smearing of 0.15 eV, a shifted 3×3 mesh, and the Coulomb kernel cut off across the vacuum. The PAW files are Ru, O, Mo_sv and Cl_GW. Each energy is the difference of two self-consistent total energies, with and without the hole (ΔSCF). The hole is spherical and has no spin, and the rest of the core is frozen. The runs have no spin. The electron goes to the Fermi level. Our own classical correction, for a charge and its mirror image with the calculated dipole, takes out the repulsion of the hole's periodic images. Charges are Bader's, from critic2, and count the hole's own. They're only a rough guide to a shift, since a hole makes its atom's basin swell, and the border between two atoms of one element moves easily. So a species' gain of Bader electrons overstates what the hole draws from the slab, most of all where its atom is bonded to the surface. A bond here is a distance within about 0.4 Å of the sum of two covalent radii.", "scale": "The calculation gives only differences, so each functional is made to match one measured line of each element, which no shift depends on: Mo 3d5/2 at 227.9 eV from the Fermi level in molybdenum (as given by the X-Ray Data Booklet); Cl 2p3/2 at 207.39 eV in HCl gas (as given by Beach, 1985); O 1s at 539.9 eV in H2O gas (as given by Ozaki et al., 2016); Ru 3d5/2 at 280 eV from the Fermi level in ruthenium (as given by the X-Ray Data Booklet).", "known_errors": "Our lab check was on faces of metals, clean and with atoms or small molecules. r²SCAN missed 19 measured shifts of the substrate's own top atoms by 0.07 eV on average, or 20% of their mean size (RPBE by 0.06 eV and PBEsol by 0.06 eV), and by 0.1 at most, and had the right sign in 15 of the 15 of 0.2 eV or more. It missed 34 binding energies by 0.20 eV on average, or 0.05% (RPBE by 0.26 eV and PBEsol by 0.27 eV), and by 0.7 at most. In a change of those from one species or surface to another it missed by 0.29 eV, or 23% of the changes' mean size. That met our own marks. It had no case like this one, with such a species on this sort of substrate, so these values' errors may be larger. A transition metal's own line in a compound is less sure: r²SCAN missed 6 measured shifts of Ti, Cr, Fe and Co between gases by 0.45 eV on average, or 18% (HSE06 by 0.30 eV). The scale of Mo is set in a metallic crystal, and carries over to other materials less well. On such scales r²SCAN's binding energies of gases were off from measurements by -0.1 to +0.1 eV for Sn, -1.2 to -0.3 eV for Ti, -1.1 to -0.3 eV for Cr, +0.3 to +0.4 eV for Fe and +0.2 to +0.9 eV for Co (at most 0.3%), and no other element was tested. A distance between such a line and another element's has that error too, and shifts between like compounds should be surer. On the molecules by which we chose the PAW files, r²SCAN's shifts differed on average from those of all-electron PySCF, whose whole core relaxes, by 0.17 eV for Mo (3%; 4 molecules; 0.04 eV in the final-state part alone), 0.09 eV for Cl (3%; 7 molecules; 0.03 eV in the final-state part alone), 0.03 eV for O (2%; 8 molecules; 0.05 eV in the final-state part alone) and 0.34 eV for Ru (5%; 3 molecules; 0.07 eV in the final-state part alone). In tests on Al, Cu or Ru, a line moved by 0.02 eV on average and 0.07 at most with the holes twice as far apart, at the same coverage (6 holes, in PBEsol); by 0.01 eV on average and 0.02 at most with a finer k-mesh (6 holes, in PBEsol); by 0.04 eV on average and 0.14 at most with a cutoff of 600 eV and exact projectors (6 holes, in r²SCAN). At the top of a tall species the holes' distance moved one by 0.11 eV. No thicker slab of a metal was tested. No shift of a surface species from a free molecule was checked against measurements, and such a one also has the error of the face's vacuum level. The lines are for this coverage, and include the field of the species in the other cells. In three PBEsol tests outside metals, a quarter of the coverage moved a line by 0.14 to 0.37 eV, or 14 to 27% of the species' change to the vacuum level. A line also depends on its structure: bonds 0.02 Å shorter moved one molecule's Hf 4f by 0.22 eV.", "substrate": {"about": "Its own lines are of a hole in a supercell of 96 atoms of the bulk crystal, at the slab's calculated lattice. The scales' crystals have lattices of their own, so even a pure metal's line can differ a little from the one that sets its scale.", "binding_energy_eV": {"Ru 3d5/2": {"r²SCAN": 279.99, "RPBE": 280.0, "PBEsol": 279.99}}, "clean_face's_work_function_eV": {"r²SCAN": 5.21, "RPBE": 5.02, "PBEsol": 5.3}, "work_function_with_the_species_in_r²SCAN_eV": 6.01}, "lines": [{"line": "Mo 3d5/2", "atom": "Mo1", "which_is": "Mo in MoOCl4, bonded to O and 4 Cl, and to O of the surface", "atoms_like_it_with_itself": 1, "bond_lengths_ang": {"O": [1.74], "Cl": [2.29, 2.3, 2.62, 2.65], "surface O": [2.06]}, "height_over_the_clean_face's_outermost_heavy_atom_ang": 1.5, "binding_energy_eV": {"r²SCAN": 229.69, "RPBE": 229.51, "PBEsol": 229.49}, "shifts": [{"from": "free MoOCl4's Mo bonded to O and 4 Cl", "eV": {"r²SCAN": -5.18, "RPBE": -5.02, "PBEsol": -4.74}, "initial-state_part_in_r²SCAN_eV": -1.75, "final-state_part_in_r²SCAN_eV": -3.43}], "in_r²SCAN": {"bader_charge_without_and_with_the_hole_e": [2.09, 1.66], "species'_gain_of_bader_electrons_with_the_hole": 1.14, "correction_for_the_hole's_images_already_included_eV": 0.0}}, {"line": "Cl 2p3/2", "atom": "Cl2", "which_is": "Cl in MoOCl4, bonded to Mo, and to 2 Ru of the surface", "atoms_like_it_with_itself": 1, "bond_lengths_ang": {"Mo": [2.62], "surface Ru": [2.44, 2.45]}, "height_over_the_clean_face's_outermost_heavy_atom_ang": 0.9, "binding_energy_eV": {"r²SCAN": 198.76, "RPBE": 198.84, "PBEsol": 198.92}, "shifts": [{"from": "free MoOCl4's Cl bonded to Mo", "eV": {"r²SCAN": -1.82, "RPBE": -1.82, "PBEsol": -1.59}, "initial-state_part_in_r²SCAN_eV": 0.7, "final-state_part_in_r²SCAN_eV": -2.52}], "in_r²SCAN": {"bader_charge_without_and_with_the_hole_e": [-0.43, 0.0], "species'_gain_of_bader_electrons_with_the_hole": 0.68, "correction_for_the_hole's_images_already_included_eV": -0.01}}, {"line": "O 1s", "atom": "O3", "which_is": "O in MoOCl4, bonded to Mo, and to Ru of the surface", "atoms_like_it_with_itself": 1, "bond_lengths_ang": {"Mo": [1.74], "surface Ru": [2.13]}, "height_over_the_clean_face's_outermost_heavy_atom_ang": 0.9, "binding_energy_eV": {"r²SCAN": 530.34, "RPBE": 530.36, "PBEsol": 530.54}, "shifts": [{"from": "free MoOCl4's O bonded to Mo", "eV": {"r²SCAN": -3.57, "RPBE": -3.54, "PBEsol": -3.27}, "initial-state_part_in_r²SCAN_eV": -0.89, "final-state_part_in_r²SCAN_eV": -2.68}], "in_r²SCAN": {"bader_charge_without_and_with_the_hole_e": [-0.85, -0.63], "species'_gain_of_bader_electrons_with_the_hole": 0.85, "correction_for_the_hole's_images_already_included_eV": 0.0}}, {"line": "Cl 2p3/2", "atom": "Cl4", "which_is": "Cl in MoOCl4, bonded to Mo, and to Ru of the surface", "atoms_like_it_with_itself": 1, "bond_lengths_ang": {"Mo": [2.65], "surface Ru": [2.45]}, "height_over_the_clean_face's_outermost_heavy_atom_ang": 1.2, "binding_energy_eV": {"r²SCAN": 197.89, "RPBE": 197.97, "PBEsol": 198.04}, "shifts": [{"from": "free MoOCl4's Cl bonded to Mo", "eV": {"r²SCAN": -2.69, "RPBE": -2.69, "PBEsol": -2.47}, "initial-state_part_in_r²SCAN_eV": -0.43, "final-state_part_in_r²SCAN_eV": -2.26}], "in_r²SCAN": {"bader_charge_without_and_with_the_hole_e": [-0.53, 0.0], "species'_gain_of_bader_electrons_with_the_hole": 0.63, "correction_for_the_hole's_images_already_included_eV": -0.01}}, {"line": "Cl 2p3/2", "atom": "Cl5", "which_is": "Cl in MoOCl4, bonded to Mo", "atoms_like_it_with_itself": 2, "bond_lengths_ang": {"Mo": [2.3]}, "height_over_the_clean_face's_outermost_heavy_atom_ang": 2.6, "binding_energy_eV": {"r²SCAN": 197.5, "RPBE": 197.61, "PBEsol": 197.63}, "shifts": [{"from": "free MoOCl4's Cl bonded to Mo", "eV": {"r²SCAN": -3.08, "RPBE": -3.06, "PBEsol": -2.88}, "initial-state_part_in_r²SCAN_eV": -1.11, "final-state_part_in_r²SCAN_eV": -1.97}], "in_r²SCAN": {"bader_charge_without_and_with_the_hole_e": [-0.47, 0.06], "species'_gain_of_bader_electrons_with_the_hole": 0.72, "range_of_the_like_atoms'_initial-state_shifts_from_this_one_eV": [0.0, 0.07], "correction_for_the_hole's_images_already_included_eV": -0.05}}, {"line": "Ru 3d5/2", "atom": "Ru6", "which_is": "surface Ru bonded to O and 9 Ru, and to Cl of the species", "atoms_like_it_with_itself": 2, "bond_lengths_ang": {"O": [2.03], "Ru": "2.58 to 2.85", "species Cl": [2.45]}, "height_over_the_clean_face's_outermost_heavy_atom_ang": -1.1, "binding_energy_eV": {"r²SCAN": 280.15, "RPBE": 280.14, "PBEsol": 280.15}, "shifts": [{"from": "the substrate's own line", "eV": {"r²SCAN": 0.15, "RPBE": 0.14, "PBEsol": 0.16}, "initial-state_part_in_r²SCAN_eV": 0.19, "final-state_part_in_r²SCAN_eV": -0.04}], "in_r²SCAN": {"bader_charge_without_and_with_the_hole_e": [0.34, 0.01], "correction_for_the_hole's_images_already_included_eV": 0.0}}, {"line": "O 1s", "atom": "O7", "which_is": "surface O bonded to 3 Ru, and to Mo of the species", "atoms_like_it_with_itself": 1, "bond_lengths_ang": {"Ru": [2.01, 2.03, 2.04], "species Mo": [2.06]}, "height_over_the_clean_face's_outermost_heavy_atom_ang": 0.0, "binding_energy_eV": {"r²SCAN": 530.88, "RPBE": 530.97, "PBEsol": 531.23}, "in_r²SCAN": {"bader_charge_without_and_with_the_hole_e": [-0.97, -0.7], "correction_for_the_hole's_images_already_included_eV": 0.0}}, {"line": "Ru 3d5/2", "atom": "Ru8", "which_is": "surface Ru bonded to 9 Ru, and to O of the species", "atoms_like_it_with_itself": 1, "bond_lengths_ang": {"Ru": "2.62 to 2.73", "species O": [2.13]}, "height_over_the_clean_face's_outermost_heavy_atom_ang": -1.1, "binding_energy_eV": {"r²SCAN": 279.66, "RPBE": 279.69, "PBEsol": 279.72}, "shifts": [{"from": "the substrate's own line", "eV": {"r²SCAN": -0.33, "RPBE": -0.3, "PBEsol": -0.27}, "initial-state_part_in_r²SCAN_eV": -0.28, "final-state_part_in_r²SCAN_eV": -0.05}], "in_r²SCAN": {"bader_charge_without_and_with_the_hole_e": [0.19, -0.11], "correction_for_the_hole's_images_already_included_eV": 0.0}}, {"line": "Ru 3d5/2", "atom": "Ru9", "which_is": "surface Ru bonded to 9 Ru, and to Cl of the species", "atoms_like_it_with_itself": 1, "bond_lengths_ang": {"Ru": "2.59 to 2.74", "species Cl": [2.45]}, "height_over_the_clean_face's_outermost_heavy_atom_ang": -1.2, "binding_energy_eV": {"r²SCAN": 279.64, "RPBE": 279.68, "PBEsol": 279.7}, "shifts": [{"from": "the substrate's own line", "eV": {"r²SCAN": -0.35, "RPBE": -0.32, "PBEsol": -0.29}, "initial-state_part_in_r²SCAN_eV": -0.3, "final-state_part_in_r²SCAN_eV": -0.05}], "in_r²SCAN": {"bader_charge_without_and_with_the_hole_e": [0.13, -0.17], "correction_for_the_hole's_images_already_included_eV": 0.0}}], "agreement_of_the_functionals": {"shifts_whose_sign_they_agree_on": 8, "shifts_whose_sign_they_disagree_on": 0, "their_mean_span": "0.19 eV, or 9% of the shifts' mean size"}, "clean_face's_top_atoms'_binding_energies_in_r²SCAN_eV": ["O bonded to 3 Ru, 0.0 Å deep: 530.12", "Ru bonded to O and 9 Ru, 1.1 Å deep: 280.10", "Ru bonded to 9 Ru, 1.2 Å deep: 279.49", "Ru bonded to 12 Ru, 3.2 Å deep: 280.20"], "structure": {"about": "In Å, with z along the outward normal. The atoms with lines are numbered, and the rest of the species and the slab's nearest atoms follow.", "cell_ang": [[10.788, 0.0, 0.0], [-5.394, 9.343, 0.0], [0.0, 0.0, 22.0]], "atoms": ["Mo1 0.00 0.00 0.00", "Cl2 1.99 -1.62 -0.57", "O3 0.98 1.31 -0.59", "Cl4 -1.24 -2.33 -0.27", "Cl5 -1.70 1.12 1.08", "Ru6 1.37 -2.78 -2.64", "O7 -1.34 0.30 -1.53", "Ru8 1.32 1.81 -2.63", "Ru9 -1.36 -2.80 -2.67", "Cl 0.76 -0.63 2.06", "Ru 0.05 -0.53 -2.72", "Ru -1.37 1.96 -2.69", "O 1.34 -4.48 -1.53", "Ru -2.81 -0.55 -2.67", "Ru 2.67 -0.54 -2.65", "Ru 2.67 -2.04 -4.74", "Ru -2.72 -2.05 -4.74", "Ru 0.01 -2.07 -4.75", "Ru -1.36 -4.41 -4.72", "Ru 1.36 0.27 -4.75", "Ru -0.01 2.63 -4.75", "Ru 2.70 2.63 -4.71", "Ru 1.34 -4.39 -4.78", "Ru 4.06 -2.85 -2.74", "Ru -4.06 -2.75 -2.65", "Ru -0.08 4.14 -2.65", "Ru 4.05 1.94 -2.65", "Ru -2.63 -5.21 -2.64", "Ru -0.09 -5.22 -2.65", "Ru 2.78 -5.22 -2.66", "O 4.12 0.33 -1.54", "Ru -1.35 0.28 -4.80", "O 1.34 4.96 -1.52", "Ru -4.04 1.84 -2.74"]}, "run_times": ["the ground state of a slab in VASP, in PBEsol and then RPBE and then r²SCAN (74 atoms): 1,419 s on 16 vCPUs (Intel Xeon).", "a core hole of a slab in VASP, in PBEsol and then RPBE and then r²SCAN, 9 runs (74 atoms): 1,259 to 2,721 s each on 16 vCPUs (AMD EPYC, Intel Xeon)."]}